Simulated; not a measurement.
{"formula": "CsMoCl6", "space_group": "R3m", "property": "refractive index and optical absorption", "method": {"name": "r²SCAN+U+rVV10 by independent particles, moved to HSE06's gap, without excitons, local fields, phonons or spin–orbit coupling", "program": "dft", "known_error": "We have no test on magnets, and in our tests on 54 other crystals with direct gaps over 1.2 eV, it missed the refractive index measured below the gap by 3% on average."}, "notes": ["In a magnet one shift for all transitions is crude, and those within an ion's own shell, which colour many such crystals, are missing.", "The onsets share the error of HSE06's gap. In our one test on a magnet of a 4d or 5d metal HSE06's gap was about 2 eV wider than the measured one, and in 44 magnetic insulators of 3d metals it missed by 0.7 eV on average.", "Coordinates of k are in the reciprocal axes of the conventional cell.", "The remaining notes are on the crystal's structure and ground state.", "r²SCAN+U+rVV10 can choose the wrong magnetic order, or give one to a crystal that really has none.", "With a U, an order of the d orbitals can distort a crystal far more than it really does."], "caution": "Some of these results are doubtful; see the notes after them.", "structure": {"cell": {"a": 7.108, "c": 17.384}, "sites": [["Cs", "3a", 0, 0, 0], ["Mo", "3a", 0, 0, 0.249], ["Cl", "9b", 0.156, 0.844, 0.3265], ["Cl", "9b", 0.1769, 0.8231, 0.8389]], "relaxed_in": "r²SCAN+U+rVV10 (U = 2.7 eV on Mo)", "starting_structure": "a calculated one, made by putting other elements into a structure from the Materials Project or the Crystallography Open Database and relaxing it with the learned potential PET-OMat"}, "values": {"refractive_index_at_long_wavelengths": 2.05, "electronic_permittivity": 4.21, "refractive_index_at_589_nm": 2.36, "abbe_number": null, "onset_of_direct_absorption_at_1_per_μm_eV": 1.5, "onset_above_band_gap_eV": 0.12, "onset_of_direct_absorption_at_10_per_μm_eV": 1.52, "direct_absorption_at_589_nm_per_μm": 1.4, "efficiency_of_an_ideal_solar_cell_0.5_μm_thick_by_direct_absorption_percent": 21.3}, "ground_state": {"method": "r²SCAN+U+rVV10", "program": "dft", "energy_above_hull_meV_per_atom": 38, "magnetic_order": "ferromagnetic"}, "notes_on_the_results": {"notes": ["Those differ slightly, which adds to the error of any difference between the runs, and can by itself fail a check.", "Every transition is moved up by 0.40 eV, which makes the least direct gap 1.50 eV, as in HSE06. The band gap in HSE06 is 1.38 eV, and without phonons nothing is absorbed between the two.", "The transition across r²SCAN+U+rVV10's least direct gap, at a point near k = (0, 0.46, 0.15), is weak: its Kane energy 2|p|²/m is 0.06 eV, as a mean over polarisations (0.00 across c and 0.19 along c). No transition at that point up to 3.0 eV higher has a mean Kane energy of 1 eV. But absorption is strong just above that gap, so the transition across the least direct gap doesn't describe the edge.", "Up to 9 eV, the mean ε₂, smoothed by 0.1 eV, has peaks of 3.8 at 3.1 eV, 3.4 at 5.7 eV and 3.4 at 7.0 eV.", "Light of 589 nm lies above the direct gap, so the index there is the real part of a complex one, which we haven't tested and which can change fast with the wavelength. The mean index rises by 0.1290 from 656 to 486 nm, for an Abbe number of 10.6, which doesn't count, since the crystal absorbs at or near those wavelengths.", "Sunlight (AM1.5G) offers 33.6 mA/cm² above the band gap of 1.38 eV, of which a film 500 nm thick on a mirror, with no reflection at its front, absorbs 21.5 by direct transitions. With only the radiative loss of a perfect absorber with that gap, a film's efficiency would be 21.3%.", "The remaining notes are on the crystal's structure and ground state.", "The crystal's structure is within 0.1 Å of space group F-43m.", "The crystal's relaxation began in space group F-43m with 8 atoms in the primitive cell, and didn't keep that symmetry.", "Another structure of this formula, one built by analogy with a form of CsWCl₆, in space group C2/c, lies 36 meV per atom below the crystal.", "The gap in r²SCAN+U+rVV10 may be too narrow, but a U on Mo or W can also open a gap in a crystal that is really a metal."]}, "run_times": {"this_property": ["HSE06 single point with band energies, 2 runs (8 atoms, 3×3×3 k-mesh, bands at 5 k-points, spin-polarised): 19 to 28 s each on 16 vCPUs (AMD EPYC).", "PBEsol+U single point, 2 runs (8 atoms, 2×2×2 k-mesh, spin-polarised): 6 to 20 s each on 4 vCPUs (Intel Xeon).", "PBEsol+U search for the lowest filling of the orbitals (8 atoms, 2×2×2 k-mesh, spin-polarised, light settings): 32 s on 4 vCPUs (Intel Xeon).", "PBEsol+U single point (8 atoms, 2×2×2 k-mesh, spin-polarised): 5 s on 4 vCPUs (Intel Xeon).", "r²SCAN+U+rVV10 single point with independent-particle optics (8 atoms, 6×6×6 k-mesh, 83 bands, k·p interpolation between the k-points, spin-polarised): 85 s on 4 vCPUs (Intel Xeon).", "r²SCAN+U+rVV10 single point with independent-particle optics (8 atoms, 6×6×6 k-mesh, 1 k-point for the optics, 19 empty bands, spin-polarised): 24 s on 16 vCPUs (AMD EPYC).", "Together these used 29 vCPU-minutes."]}}